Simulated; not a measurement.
{"formula": "MnFe6P4", "space_group": "P-6m2", "property": "magnetic ground state among collinear orders", "method": {"name": "r²SCAN", "program": "dft", "known_error": "On metals of V to Ni other than oxides and halides in our tests, it told rightly whether a magnet has a net moment or is an antiferromagnet in 82 of 96, made strong magnets' net moments 14% too large on average, and gave moments to 13 of 22 that have no magnetic order. Its competing phases and elements may have used any of our builds. Put on one zero, their energies agreed within 0.13 meV per atom in nine of ten, but about one magnetic run in fifty ended in another state."}, "notes": ["The moments are spins alone, and a site's is that within a sphere whose radius is about 0.4 of its atom's shortest bond.", "A label such as Fe1 counts that element's sites, in the structure's order.", "Moments that are too large can reverse the polarisation's sign, as they do in iron.", "r²SCAN puts the magnetic metals Cr, Fe and Co too low in energy beside many of their compounds, so one that has been made can seem unstable, most of all where that element is among its competing phases.", "In our tests r²SCAN made most magnetic metals' net moments too large, a few by over half. A weak moment can be several times too large, and even a large one may not be real."], "caution": "Some of these results are doubtful; see the notes after them.", "values": {"magnetic_order": "ferromagnetic", "kind_of_order_is_decided_in_this_method": true, "net_moment_μB_per_formula_unit": 13.12, "magnetisation_T": 1.21, "site_moments_μB": {"Mn": 3.68, "Fe1": 1.99, "Fe2": 1.36, "P1": -0.06, "P2": -0.08}, "spin_polarisation_at_fermi_level_percent": -22, "list_of_orders": [{"order": "parallel spins", "energy_meV_per_magnetic_atom": 0}, {"order": "spins opposed in 1/3 of the Fe1–Fe2 pairs at 2.64 Å, none of the Fe1–Fe1 pairs at 2.66 Å and none of the Fe2–Mn pairs at 2.78 Å", "energy_meV_per_magnetic_atom": 16.8}, {"order": "spins opposed in 1/3 of the Fe1–Fe2 pairs at 2.64 Å, 2/3 of the Fe1–Fe1 pairs at 2.66 Å and none of the Fe2–Mn pairs at 2.78 Å", "energy_meV_per_magnetic_atom": 29}, {"order": "spins opposed in all of the Fe1–Fe2 pairs at 2.64 Å, none of the Fe1–Fe1 pairs at 2.66 Å and none of the Fe2–Mn pairs at 2.78 Å", "energy_meV_per_magnetic_atom": 47}, {"order": "Fe opposed to Mn (spins opposed in none of the Fe1–Fe2 pairs at 2.64 Å, none of the Fe1–Fe1 pairs at 2.66 Å and all of the Fe2–Mn pairs at 2.78 Å)", "energy_meV_per_magnetic_atom": 97}]}, "structure": {"cell": {"a": 6.811, "c": 3.134}, "sites": [["Mn", "1a", 0, 0, 0], ["Fe", "3j", 0.5363, 0.4637, 0], ["Fe", "3k", 0.1946, 0.8054, 0.5], ["P", "1c", "1/3", "2/3", 0], ["P", "3k", 0.8234, 0.1766, 0.5]], "relaxed_in": "r²SCAN", "starting_structure": "a calculated one from the Alexandria database"}, "ground_state": {"method": "r²SCAN", "program": "dft", "energy_above_hull_meV_per_atom": 58}, "notes_on_the_results": {"notes": ["By their coarse meshes of k-points, the list's energies can be several meV off.", "The polarisation is averaged over about 0.1 eV, and is negative since it favours the minority spin.", "This is the lowest state found from 15 collinear starts. The list's distances and energies, per Mn or Fe atom, are from rougher runs with fewer k-points, on the structure relaxed from parallel spins. With the two compared states relaxed and with the full k-points, the best other state lies 4.9 meV per Mn or Fe atom higher. The list leaves out further states, from +92 up."]}}